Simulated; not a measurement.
{"formula": "Zr0.733Ti0.267N", "space_group": "Fm-3m", "property": "random alloy", "of": {"alloy": "Zr1-xTixN", "x": 0.267}, "method": {"name": "r²SCAN on a special quasirandom cell of 60 atoms, at 0 K and without the entropy of mixing", "program": "The DFT code, and icet 4.0 for the arrangement", "known_error": "We have no test on such alloys, and in our tests on six alloys of two metals, the mixing energy missed the measured or fitted one by 17 meV per atom on average, and by 48 in Cu–Au."}, "notes": ["Neither end member was found to have moments, and the cell was calculated without spin.", "The distances are means over each shared site's 6 nearest atoms.", "The formation energy is relative to ω-Ti (lower in r²SCAN than its usual form), ω-Zr (lower in r²SCAN than its usual form) and N₂ molecules.", "Our list of phases has no other structure of this formula, so none was compared."], "structure": {"cell": {"a": 4.506}, "sites": [[{"Zr": 0.733, "Ti": 0.267}, "4a", 0, 0, 0], ["N", "4b", 0.5, 0.5, 0.5]], "relaxed_in": "r²SCAN", "starting_structure": "one between the relaxed ZrN and TiN, both begun in the structure of ZrN, which is a measured one from the Crystallography Open Database"}, "values": {"mixing_energy_meV_per_atom": 44.7, "interaction_parameter_eV_per_shared_site": 0.457, "formation_energy_eV_per_atom": -1.894, "density_g_per_cm3": 6.8, "volume_Å3_per_atom": 11.43, "volume_above_vegards_law_percent": 0.9, "mean_nearest_neighbour_distances_Å": {"Zr–N": 2.27, "Ti–N": 2.21}}, "ground_state": {"method": "r²SCAN", "program": "dft", "energy_above_hull_meV_per_atom": 45}, "notes_on_the_results": {"notes": ["The mixing energy takes the end members on the cell's own k-points, and would be 44.0 meV per atom with them on their usual meshes. In our tests on small cells of metals, the k-points left errors of up to 4 meV per atom in the mixing energy.", "The structure is the supercell's average, in ZrN's symmetry, and the atoms lie up to 0.10 Å from its sites. A learned potential took the relaxation's first steps, and DFT finished it."]}, "run_times": {"this_property": ["r²SCAN single point, 10 runs (2 atoms): from 1 s (13×13×13 k-mesh, light settings) to 6 s (4,500 k-points) on 4 vCPUs (AMD EPYC), summing to 33 s.", "r²SCAN single point (60 atoms, 150 k-points): 5.0 min on 16 vCPUs (AMD EPYC).", "r²SCAN relaxation, 4 runs (2 atoms): from 4 s (17×17×17 k-mesh, 4 steps) to 7 s (22×22×22 k-mesh, 3 steps) on 4 vCPUs (AMD EPYC), summing to 22 s.", "r²SCAN relaxation (60 atoms, 4×4×4 k-mesh, 5 steps): 7.2 min on 16 vCPUs (AMD EPYC).", "r²SCAN single point with band energies, 2 runs (2 atoms): 3 s (13×13×13 k-mesh, bands at 332 k-points) and 4 s (12×12×12 k-mesh, bands at 256 k-points) on 4 vCPUs.", "The learned potential PET-MAD, first guess at the structure, which DFT may not use (2 atoms): 12 s on 4 vCPUs (AMD EPYC).", "The learned potential PET-MAD, relaxations of the shaken end members, with the choice of their supercell (60 atoms): 31 s on 4 vCPUs (AMD EPYC).", "icet and the learned potential PET-MAD, search for a special quasirandom structure, and its relaxation to start DFT from (60 atoms): 27 s on 4 vCPUs (AMD EPYC).", "Together these used 3.4 vCPU-hours.", "Its runs, timed or not, include those on its pure end members."]}}